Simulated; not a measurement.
{"formula": "CaLaRh2In4", "space_group": "Amm2", "property": "electric field gradients and quadrupole couplings", "method": {"name": "r²SCAN", "program": "dft", "known_error": "In our tests on 74 crystals, 83 quadrupole couplings of various elements lay typically 10% from the measured ones, and within 25% four times in five, though small ones can be far off."}, "notes": ["The gradients are for atoms at rest. Vzz is the tensor's principal value of largest size. A coupling is the size of eQVzz/h, for the isotope's tabulated quadrupole moment Q (Stone, IAEA, INDC(NDS)-0833, 2021). A site's number counts its element's sites in the structure's order.", "Spin–orbit coupling is left out, which can move the gradients at and beside In. In our tests it moved some heavy elements' by next to nothing, and Bi's in Bi₂Se₃ by over half."], "caution": "Some of these results are doubtful; see the notes after them.", "values": {"sites": {"Ca": {"Vzz_1e21_V_per_m2": -3.14, "asymmetry": 0.92, "isotope": "43Ca", "quadrupole_coupling_size_MHz": 3.09, "highest_NQR_line_MHz": 0.602}, "La": {"Vzz_1e21_V_per_m2": 5.88, "asymmetry": 0.76, "isotope": "139La", "quadrupole_coupling_size_MHz": 29.3, "highest_NQR_line_MHz": 5.9}, "Rh1": {"Vzz_1e21_V_per_m2": 6.92, "asymmetry": 0.15}, "Rh2": {"Vzz_1e21_V_per_m2": 15.2, "asymmetry": 0.17}, "In1": {"Vzz_1e21_V_per_m2": 9.36, "asymmetry": 0.22, "Vzz_axis": "at 82° to its shortest bond (to Rh)", "isotope": "115In", "quadrupole_coupling_size_MHz": 175, "highest_NQR_line_MHz": 29.0}, "In2": {"Vzz_1e21_V_per_m2": 7.42, "asymmetry": 0.61, "Vzz_axis": "at 76° to its shortest bond (to Rh)", "isotope": "115In", "quadrupole_coupling_size_MHz": 138, "highest_NQR_line_MHz": 22.4}}}, "structure": {"cell": {"a": 7.991, "b": 4.47, "c": 10.167}, "sites": [["Ca", "2a", 0, 0, 0], ["La", "2b", 0.5, 0, 0.1225], ["Rh", "2a", 0, 0, 0.2773], ["Rh", "2b", 0.5, 0, 0.858], ["In", "4c", 0.1935, 0, 0.7147], ["In", "4c", 0.2956, 0, 0.4136]], "relaxed_in": "r²SCAN", "starting_structure": "a calculated one from the Open Quantum Materials Database"}, "ground_state": {"method": "r²SCAN", "program": "dft", "energy_above_hull_meV_per_atom": 0, "magnetic_order": "none"}, "notes_on_the_results": {"notes": ["By Löwdin's projections, In1's p orbital along the axis of Vzz holds 0.70 electrons, and the two across it 0.75 each on average; In2's p orbital along the axis of Vzz holds 0.69 electrons, and the two across it 0.73 each on average. These counts move charge from anions to cations, so they compare only between sites with like neighbours, and to about 0.03 electron. In our tests an imbalance of under 0.2 electron followed the gradient poorly.", "At Ca, La, Rh1 and Rh2, a coarser mesh of k-points may change the gradient by up to a quarter, or by 0.04 × 10²¹ V/m² where it is small.", "Where the asymmetry is near 1, Vzz's sign and axis say little."]}, "run_times": {"this_property": ["r²SCAN single point with electric field gradients, 2 runs (8 atoms): 25 s (1,024 k-points) and 50 s (2,240 k-points) on 16 vCPUs (AMD EPYC).", "r²SCAN single point (8 atoms, 480 k-points): 54 s on 4 vCPUs (AMD EPYC).", "Together these used 24 vCPU-minutes."]}}